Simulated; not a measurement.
{"formula": "RbAgMnBr6", "space_group": "P312", "property": "magnetic ground state among collinear orders", "method": {"name": "r²SCAN+U+rVV10 (U = 1.7 eV on Mn)", "program": "dft", "known_error": "On oxides and halides with a U in our tests, it told rightly whether a magnet has a net moment or is an antiferromagnet in 158 of 184, missed measured ordered moments by 0.3 μB on average, and gave an order to 10 of 11 that really have none. Its competing phases and elements may have used any of our builds. Put on one zero, their energies agreed within 0.13 meV per atom in nine of ten, but about one magnetic run in fifty ended in another state."}, "notes": ["The moments are spins alone, and a site's is that within a sphere whose radius is about 0.4 of its atom's shortest bond."], "caution": "Some of these results are doubtful; see the notes after them.", "structure": {"cell": {"a": 6.858, "c": 7.447}, "sites": [["Rb", "1a", 0, 0, 0], ["Ag", "1d", "1/3", "2/3", 0.5], ["Mn", "1f", "2/3", "1/3", 0.5], ["Br", "6l", 0.3774, 0.0034, 0.7081]], "relaxed_in": "r²SCAN+U+rVV10 (U = 1.7 eV on Mn)", "starting_structure": "a calculated one from the Alexandria database"}, "values": {"magnetic_order": "ferrimagnetic", "kind_of_order_is_decided_in_this_method": false, "net_moment_μB_per_formula_unit": 3.0, "magnetisation_T": 0.12, "site_moments_μB": {"Ag": -0.44, "Mn": 4.44, "Br": -0.17}, "list_of_orders": [{"order": "parallel spins on Mn with Ag opposed", "energy_meV_per_magnetic_atom": 0}, {"order": "spins opposed in none of the Mn–Mn pairs at 6.86 Å and all at 7.45 Å", "energy_meV_per_magnetic_atom": 0.4}, {"order": "spins opposed in 1/3 of the Mn–Mn pairs at 6.86 Å and all at 7.45 Å", "energy_meV_per_magnetic_atom": 14.0}, {"order": "spins opposed in 2/3 of the Mn–Mn pairs at 6.86 Å and all at 7.45 Å", "energy_meV_per_magnetic_atom": 24}]}, "ground_state": {"method": "r²SCAN+U+rVV10", "program": "dft", "energy_above_hull_meV_per_atom": 109}, "notes_on_the_results": {"notes": ["By their coarse meshes of k-points, the list's energies can be several meV off.", "The magnetic order is undecided, since the lowest states are too close to rank with confidence. One of them has opposed spins and no net moment, and the values are for another.", "This is the lowest state found from six collinear starts. The list's distances and energies, per Mn, are from rougher runs with fewer k-points, on the structure relaxed from parallel spins. With the full k-points, and relaxed only where that promised a gain, the best other state whose large spins aren't parallel lies 0.4 meV per Mn higher. The list leaves out further states, from +25 up.", "The electrons with a U may settle in several states, and this is the lowest that a search found in this cell.", "The crystal has moments on Ag, which has no U, and in our tests on such compounds so narrow a gap in r²SCAN+U+rVV10 was typically a seventh of HSE06's."]}}